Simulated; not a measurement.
{"step": "CH2OH* → HCHO* + H*", "face": "RuAl(110)", "about": "Part of a network of reactions for the thermal atomic layer deposition of RuAl on itself. The slab was cut from the crystal at rev-vdW-DF2's lattice (a = 2.993 Å), and is 6.3 Å thick, with its lowest 50% of atoms held and Al and Ru outermost. In rev-vdW-DF2 its surface energy is 42% above that of the lowest face that was tried, (100), at chemical potentials midway between those of the film's equilibria with its two neighbouring solids. In rev-vdW-DF2's tests of this slab with Cl, CO and an adatom, a finer k-mesh than the energies' moved an energy of adsorption by up to 0.007 eV (0.4%), a wider cell (where the site was the same) by 0.01 eV (0.6%), and more held layers by 0.05 eV (2.7%), where the percentages are of those energies' mean size. The clean slab has no moment in rev-vdW-DF2, but r²SCAN+rVV10 has a magnetic state that is 1 meV an atom lower, which isn't used.", "method": "Plane-wave PAW DFT in our DFT code. rev-vdW-DF2 made the structures and vibrations, from starts that learned potentials proposed, and r²SCAN+rVV10, optB88-vdW and RPBE are single points on those structures. optB88-vdW is close kin to rev-vdW-DF2, so their agreement shows little, and RPBE has no dispersion, so it binds large fragments too weakly. A star marks what is adsorbed. Each fragment is alone in its cell on a clean face, where a film that grows is crowded and rough. Energies are electronic, with no zero-point energy unless they say so. The slab is Al32Ru32, with its lowest 32 atoms held, in a cell of 1.01 nm² by 22.5 Å, with a dipole correction. Its k-mesh is 2×2 shifted for structures and 3×3 for energies, which are extrapolated from a Gaussian smearing of 0.2 eV. Each energy had a search for lower electronic states. rev-vdW-DF2's also tested for a magnet, and the other methods have spin only where it found one. Wavenumbers are with the slab held still, so by the reduced mass the stretch of a bond to one of its atoms is too low, by up to about half where that atom is much the lighter. Reactants and products are each at their lowest found, and apart, from runs that aren't among those timed here. Atoms count as bonded within 1.22 times the sum of their covalent radii plus 0.1 Å, and hollows of different stacking aren't told apart.", "search": "The learned potential PET-MAD began 18 scans and 40 guesses with the bonds half made, and refined the lowest, which it also tried at 24 other places. Another learned potential climbed from 32 copies of the lowest tops. DFT tried 4 of the lowest paths, and a lower one may exist. Moves between sites and conformers are taken to be faster than the step. One calculator jumped between all these structures, which is the likely cause of any warning on its trajectory's energy.", "known_errors": ["Against 15 barriers of small molecules on Ru, Rh, Ir and NiAl, derived from measurements (three are those of functionals that match molecular beams, one of them RPBE), the mean absolute error was 0.41 eV (46% of the mean size) in rev-vdW-DF2, 0.50 (55%) in r²SCAN+rVV10, 0.35 (39%) in optB88-vdW and 0.16 (18%) in RPBE. On average rev-vdW-DF2 put the 7 from the gas 0.56 eV (77%) too low, the 5 splittings on the surface 0.29 eV (31%) too low and the 3 recombinations 0.28 eV (22%) too high. In rev-vdW-DF2, 29 differences between them of over 0.2 eV (0.87 on average) were 58% off, and 86% had the right sign. So rev-vdW-DF2 missed our pass mark (0.2 eV and 25%, with differences under 50% off and 85% right in sign). RPBE met it. Trends between faces are barely tested. No measured case had a halogen, a precursor or a large ligand, or was on Mo or a silicide.", "A random 162 steps were searched again on PET-MAD alone, about three times as hard and from another seed. In rev-vdW-DF2 its top was over 0.1 eV lower (about 14% of a typical barrier) in 24, and that much higher in 11. Only 10 of the lower ones were converged saddles that lead to the products, and those were at most 0.5 eV lower.", "As a test of the program alone, VASP made r²SCAN+rVV10 single points on the same structures for 1099 steps of smaller fragments without spin. Its barriers differed from our DFT code's by a mean 0.004 eV (0.6% of their mean size), and by at most 0.03."], "outcome": "The top is a saddle that was converged on DFT's forces, with a negative curvature along its mode. DFT relaxations from its two sides gave the structures before and after it. Those could stop at 0.05 eV/Å, so either may be a shelf and no true minimum.", "top_above_the_reactants_eV": {"rev-vdW-DF2": 0.69, "r²SCAN+rVV10": 0.78, "optB88-vdW": 0.68, "RPBE": 0.58, "range": "0.20 eV, 29% of their mean size (0.10 eV without RPBE)"}, "reaction_energy_eV": {"rev-vdW-DF2": -0.93, "r²SCAN+rVV10": -1.06, "optB88-vdW": -0.91, "RPBE": -0.82, "range": "0.24 eV, 26% of their mean size (0.15 eV without RPBE)", "signs": "agree"}, "rates": {"about": "By transition-state theory, at kT/h over the highest in free energy of the top and the two sides, with no tunnelling, diffusion or count of equivalent paths. Where two fragments meet, a constant is per site, and is to be multiplied by both coverages. The adsorbate's atoms vibrate harmonically on a rigid slab, with imaginary modes and those under 50 cm⁻¹ raised to that, which understates the entropy of what is loosely bound.", "°C": [200, 300, 400], "forward": {"rev-vdW-DF2_zero_point_change_to_the_top_eV": -0.13, "rev-vdW-DF2_prefactor_over_the_top_at_300_°C_per_s": "2.6e+13", "log10_rate_constant_per_s": {"rev-vdW-DF2": [7.4, 8.5, 9.3], "r²SCAN+rVV10": [6.4, 7.7, 8.6], "optB88-vdW": [7.5, 8.6, 9.4], "RPBE": [8.6, 9.5, 10.1], "range": [2.2, 1.8, 1.5], "range_without_RPBE": [1.1, 0.9, 0.8]}}, "backward": {"rev-vdW-DF2_zero_point_change_to_the_top_eV": 0.0, "rev-vdW-DF2_prefactor_over_the_top_at_300_°C_per_s": "5.4e+13", "log10_rate_constant_per_s": {"rev-vdW-DF2": [-3.6, -0.5, 1.7], "r²SCAN+rVV10": [-5.9, -2.4, 0.0], "optB88-vdW": [-3.3, -0.2, 1.9], "RPBE": [-1.2, 1.5, 3.3], "range": [4.7, 3.9, 3.3], "range_without_RPBE": [2.6, 2.2, 1.9]}}}, "in_rev-vdW-DF2": {"apart": {"CH2OH*": "C to 1 Al and 2 Ru; H to 1 Ru; O to 1 Al", "HCHO*": "C to 2 Ru; H to 1 Ru; O to 1 Al and 1 Ru", "H*": "H to 2 Ru"}, "along_the_path": {"before": {"eV_against_the_top_on_the_structures_mesh": -0.34, "parting_O4–H5_Å": 0.98, "bonded": "C to 1 Ru; O to 1 Ru"}, "top": {"eV_against_the_top_on_the_structures_mesh": 0.0, "parting_O4–H5_Å": 1.27, "bonded": "C to 1 Ru; O to 1 Ru; H to 1 Ru"}, "after": {"eV_against_the_top_on_the_structures_mesh": -1.62, "parting_O4–H5_Å": 3.0, "bonded": "C to 2 Ru; H to 1 Ru; O to 1 Al and 1 Ru; H to 2 Ru"}}, "at_the_top": {"bonds_to_the_slab_Å": {"C1–Ru(s)": [2.15], "O4–Ru(s)": [2.18], "H5–Ru(s)": [1.99]}, "own_bonds_Å": {"C1–H2": 1.1, "C1–H3": 1.1, "C1–O4": 1.36}, "bader_charge_e": -0.28, "bader_charges_e": {"C1": 0.39, "H2": 0.03, "H3": 0.05, "O4": -0.98, "H5": 0.23}, "work_function_eV": {"clean": 4.91, "with_it": 4.77}, "d_band_centre_of_the_bonded_atoms_when_clean_eV": -0.83, "largest_move_of_a_slab_atom_Å": 0.22, "wavenumbers_cm-1": "1216i 85 108 169 317 454 695 832 897 982 1129 1153 1433 2947 3040", "structure_Å": "C1 0.00 0.00 2.24; H2 0.59 -0.88 2.53; H3 0.30 0.94 2.71; O4 -1.35 -0.17 2.21; H5 -1.66 -1.13 1.44; Ru(s) -0.62 0.14 0.18; Ru(s) -2.38 -2.29 0.00"}}, "run_times": ["a search for a fragment's poses with the learned potential PET-MAD (69 atoms): 151 s on 16 vCPUs (Intel Xeon).", "a search for a step's saddles with the learned potential PET-MAD (69 atoms): 411 s on 16 vCPUs (Intel Xeon).", "rev-vdW-DF2 search for a saddle and its ends in our DFT code, with the learned potential PET-MAD choosing the steps, 2 runs (69 atoms): 379 to 923 s each on 16 vCPUs (Intel Xeon).", "rev-vdW-DF2 relaxation of a slab in our DFT code (64 atoms): 22 s on 16 vCPUs (AMD EPYC).", "rev-vdW-DF2 single point on a slab in our DFT code, with a search for lower electronic states, 3 runs (64 to 69 atoms): 40 to 566 s each on 16 vCPUs (Intel Xeon).", "r²SCAN+rVV10 single point on a slab in our DFT code, with a search for lower electronic states, 2 runs (64 to 69 atoms): 60 to 251 s each on 16 vCPUs (AMD EPYC, Intel Xeon).", "optB88-vdW single point on a slab in our DFT code, with a search for lower electronic states, 2 runs (64 to 69 atoms): 42 to 61 s each on 16 vCPUs (AMD EPYC, Intel Xeon).", "RPBE single point on a slab in our DFT code, with a search for lower electronic states, 2 runs (64 to 69 atoms): 22 to 29 s each on 16 vCPUs (Intel Xeon).", "searches for saddles and their ends with a learned potential, and not DFT (69 atoms): 19 s on one shared H100.", "rev-vdW-DF2 force constants of an adsorbate by finite differences in our DFT code (69 atoms): 709 s on 16 vCPUs (Intel Xeon)."]}